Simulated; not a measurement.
{"formula": "NaMgF3", "space_group": "Pm-3m", "property": "orbital make-up of the electronic states", "method": {"name": "r²SCAN, with Löwdin's projections of the states", "program": "our DFT code", "known_error": "In our tests on 61 crystals, our DFT code and VASP agreed within 0.05 eV on a centre and 1 point on a share nine times in ten, but another choice of orbitals often changes a share by 10 to 60% of itself, and typically moves a centre by 0.1 eV, or by 0.3 for an early metal's d and 0.7 for a metal's p."}, "notes": ["Our DFT code projects the states on free atoms' orbitals, made orthogonal by Löwdin's method, and our own script averages over energy, so counts and shares are approximate.", "A shell's centre is the mean energy of the middle 80% of its filled states, over all its element's atoms, and its marks are the means around their 10% and 90% points. Its count includes its share of the bonds, so a formally empty shell has one too.", "What a shell has below the lowest energy that is counted, as in the 2s bands of N, O and F, is left out, so its count can be short.", "Energies are from the valence-band top, and states are counted down to −12 eV. A shell may have gaps between its marks, so its centre is a mean and needn't be a level. Weight in a distant band can pull a mark far out, and the centre too.", "The shares of the highest filled and the lowest empty state are means over any states that are degenerate with them. Those within 0.3 eV can differ, since a flatter band nearby can outweigh that state.", "The remaining notes are on the crystal's structure and ground state.", "A real form can lie above another if it is made at high pressure or temperature. DFT can also misrank two forms, as r²SCAN puts rutile above anatase, and hcp Co above bcc.", "The gap of a halide in r²SCAN is typically 25 to 35% too narrow, by our tests."], "caution": "Some of these results are doubtful; see the notes after them.", "values": {"filled_shells": {"F 2p": {"electrons_per_atom": 5.8, "centre_eV": -1.38, "lower_mark_eV": -2.7, "upper_mark_eV": -0.4}}, "shares_within_0.3_eV_of_the_valence_band_top_percent": {"F 2p": 100}, "shares_within_0.3_eV_of_the_conduction_band_bottom_percent": {"F 2p": 1, "the rest": 99}, "shares_of_the_highest_filled_state_percent": {"F 2p": 100}, "shares_of_the_lowest_empty_state_percent": {"the rest": 100}}, "structure": {"cell": {"a": 3.887}, "sites": [["Na", "1a", 0, 0, 0], ["Mg", "1b", 0.5, 0.5, 0.5], ["F", "3c", 0, 0.5, 0.5]], "relaxed_in": "r²SCAN", "starting_structure": "a calculated one from the Materials Project"}, "ground_state": {"method": "r²SCAN", "program": "our DFT code", "energy_above_hull_meV_per_atom": 50, "magnetic_order": "none"}, "notes_on_the_results": {"notes": ["The rest of the states lies in shells that aren't named, such as most elements' outer s, or in no orbital, as between the atoms. At the conduction-band bottom it is so large that the named shells are a poor description. Most metals' empty p shells aren't projected on, so their neighbours' counts and shares take in part of that weight.", "The remaining notes are on the crystal's structure and ground state.", "The crystal lies 50 meV per atom above another structure of this formula, a measured one (COD 9010943) in space group Pnma."]}, "run_times": {"this_property": ["Our DFT code, r²SCAN single point with density of states (5 atoms, 7×7×7 k-mesh, 14×14×14 k-mesh for the density of states): 7 s on 4 vCPUs (AMD EPYC)."]}}